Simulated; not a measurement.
{"material": "amorphous Al₉₅Sr₅ oxide", "nominal_atomic_percent": {"Al": 38.38, "O": 59.6, "Sr": 2.02}, "how_its_cells_were_made": "The learned potential PET-MAD-S 1.6 cooled 6 melts of about 99 atoms (starting temperature 3000 to 3600 K) at 67 to 79 K/ps, with its pressure corrected to DFT's, to 45% of their starting temperature, and then to 300 K in a few ps. VASP, in r²SCAN+rVV10 without spin, then relaxed each glass's atoms and volume at 0 K. Springs kept the hot anions from pairing. So fast a quench leaves more disorder than a real glass has, and the composition may really crystallise or unmix.", "cell": "Number 6 of 6. One cell's values scatter about the glass's.", "atoms_in_the_cell": {"Al": 38, "O": 59, "Sr": 2}, "structure": {"method": "A learned potential's quench, last relaxed in r²SCAN+rVV10 by our DFT code.", "cubic_cell_side_angstrom": 10.205, "positions_angstrom": {"Al": [[9.58, 1.03, 0.1], [1.28, 1.01, 3.41], [7.15, 0.2, 9.49], [3.03, 4.28, 8.85], [3.73, 5.76, 3.32], [6.15, 6.36, 4.62], [0.83, 8.27, 5.96], [9.59, 6.31, 7.95], [8.34, 4.75, 3.7], [1.9, 1.48, 9.3], [8.27, 0.43, 4.22], [8.04, 8.51, 1.51], [10.09, 2.77, 5.11], [2.31, 6.11, 1.12], [9.6, 0.83, 7.27], [1.01, 8.0, 2.84], [2.52, 0.28, 6.33], [6.2, 2.62, 3.75], [3.39, 7.32, 5.87], [8.48, 8.02, 4.57], [8.0, 8.75, 7.05], [4.27, 6.86, 9.17], [4.98, 9.23, 7.94], [5.02, 8.7, 0.74], [7.22, 4.75, 8.95], [0.26, 8.47, 0.15], [0.1, 3.66, 8.81], [4.54, 1.66, 7.72], [7.11, 2.68, 6.19], [1.91, 4.83, 6.12], [6.17, 5.8, 1.35], [2.52, 9.73, 1.01], [7.97, 3.12, 0.99], [9.33, 5.96, 0.86], [5.14, 4.23, 7.25], [2.9, 2.91, 4.3], [0.37, 3.71, 2.23], [6.28, 6.74, 7.26]], "O": [[6.61, 9.36, 0.68], [0.98, 10.17, 9.94], [8.64, 4.56, 1.99], [6.57, 4.33, 0.4], [0.75, 5.18, 1.27], [6.92, 2.4, 2.22], [1.39, 9.76, 2.49], [7.27, 3.73, 4.68], [9.01, 9.56, 0.45], [9.93, 6.96, 9.55], [5.7, 5.54, 3.05], [5.52, 5.65, 8.57], [3.53, 4.93, 1.74], [7.89, 9.15, 3.21], [8.93, 4.39, 9.68], [7.89, 1.68, 10.06], [1.72, 3.33, 9.46], [0.35, 4.85, 7.51], [8.56, 9.63, 5.61], [3.32, 4.69, 7.18], [6.95, 7.75, 5.74], [9.94, 4.11, 4.0], [0.07, 8.07, 4.36], [2.86, 5.89, 9.56], [2.3, 6.82, 2.88], [1.9, 7.99, 0.71], [7.64, 6.79, 1.06], [4.43, 3.18, 8.79], [4.11, 8.7, 9.41], [6.58, 8.39, 8.1], [8.37, 10.14, 8.13], [6.95, 3.57, 7.71], [9.57, 7.74, 6.92], [5.22, 2.62, 6.35], [3.0, 1.12, 0.41], [5.79, 5.46, 6.08], [0.76, 10.07, 6.68], [2.53, 8.84, 5.57], [9.8, 7.63, 1.78], [6.84, 1.28, 4.77], [4.03, 9.41, 1.94], [4.37, 0.03, 6.62], [1.76, 6.62, 6.11], [4.49, 2.47, 3.59], [9.81, 2.38, 1.26], [7.96, 6.38, 4.07], [10.21, 1.84, 8.67], [5.02, 6.95, 0.66], [1.47, 3.13, 5.72], [1.7, 2.67, 2.91], [9.84, 1.29, 4.05], [2.54, 1.08, 4.69], [4.4, 7.5, 7.31], [7.86, 6.07, 7.91], [4.47, 7.13, 4.48], [3.03, 4.68, 4.57], [2.73, 1.35, 7.77], [8.92, 2.21, 6.33], [5.63, 0.6, 8.69]], "Sr": [[4.58, 2.75, 1.1], [4.71, 9.93, 4.17]]}}, "density": {"method": "The volume that VASP's r²SCAN+rVV10 gave after the learned potential's quench.", "known_error": "It was 4% from the measured density (root mean square) in 45 oxide glasses and dense films.", "g_per_cm3": 3.35}, "thermal_conductivity": {"method": "Calculated by the harmonic theory of Allen and Feldman, in r²SCAN+rVV10 without spin, by our plane-wave PAW DFT code. That relaxed the cell's atoms again at its volume, to 0.003 eV/Å, and found its force constants by perturbation theory, at 500 eV and Γ. They were interpolated to 4×4×4 wavevectors, with the long-ranged forces of the Born charges. A mode's diffusivity sums its couplings to the others by the heat flux, and we gave that sum's delta function a Gaussian's standard deviation of 1.6 meV, which is four spacings of the lower half of the modes. The modes have Bose–Einstein statistics, and the structure is frozen at every temperature. Anharmonicity, the long free paths of sound waves, any electrons' heat and a film's interfaces are left out.", "known_error": "It usually reads low, and it failed its check on films. For about 55 bulk oxide glasses at room temperature, it gave a median 0.8 of the measured value, and 0.65 to 1.1 for eight in ten. About a quarter of those were measured as diffusivities, which we multiplied by our own heat capacities. For 19 oxide and nitride films the median was 0.8 too, but that range was 0.5 to 1.6, and it predicted the changes between one laboratory's films no better than assuming none. In–Zn and In–Ga–Zn oxides read 0.45 to 0.75, and no oxide of Hf or Zr could be checked. Other temperatures are nearly unchecked, and the cold values can be much lower still, as Si₃N₄'s was at 100 K.", "cautions": ["Some of these results are doubtful; see the notes after them."], "at_300_k_w_per_m_k": 1.54, "along_x_y_and_z_at_300_k_w_per_m_k": [1.59, 1.6, 1.43], "by_temperature_w_per_m_k": {"100 K": 0.56, "150 K": 0.908, "200 K": 1.18, "250 K": 1.39, "300 K": 1.54, "400 K": 1.73, "500 K": 1.85, "600 K": 1.91}, "notes_on_the_results": {"cautions": ["In this cell, halving or doubling the Gaussian changes the value at 100 K by 10%."]}}, "dielectric_response": {"method": "Perturbation theory in r²SCAN+rVV10 by our DFT code, on a shifted 2×2×2 mesh, with the ions' part from the harmonic modes at Γ. One soft mode can dominate that part in a cell.", "known_error": "These weren't themselves checked against measurements. In 356 oxide cells both constants were a median 2% above those of a method in VASP, whose static constant erred by about 25% against measured oxides. That one was 1.6 to 1.8 times too high for five of nine films with much La or Zr, and only 0.4 to 0.6 of the four highest measured constants, those of Nb₂O₅, SrTa₂O₆, LaLuO₃ and a bismuth borate.", "electronic_dielectric_constant": 2.85, "static_dielectric_constant": 9.1, "mean_born_charges_e": {"Al": 2.77, "O": -1.87, "Sr": 2.5}}, "run_times": ["r²SCAN+rVV10 relaxation, perturbation theory with a field and Allen–Feldman sums in our DFT code (99 atoms): 344 s on 16 vCPUs (AMD EPYC)."]}